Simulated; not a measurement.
{"formula": "BaIrZnGa2", "space_group": "P4/mmm", "property": "surface energy and work function", "of": {"face": "(1 0 0)", "terminations": ["BaGa, with IrZnGa at 2.41 Å beneath it as cut", "IrZnGa, with BaGa at 2.41 Å beneath it as cut"]}, "method": {"name": "r²SCAN on a slab", "program": "dft", "known_error": "In our r²SCAN tests, work functions were 0.2 eV too low on average and up to 0.7 (37 faces of 16 crystals), and five elements' mean surface energies within 21% of measurement; compounds' are untested."}, "notes": ["The surface stress is rough: in our test on one face of a metal, it went from 0.8 to 1.9 N/m with the mesh and the thickness.", "The cut breaks 8.4 Ba–Ga (3.44 Å), 8.4 Ba–Zn (3.40 Å) and 4.2 Ir–Ga (2.41 Å) bonds per nm², for the two new faces together.", "The slab's two sides differ, so its energy and stress are their means, and any pair of numbers is in the order of the terminations.", "The slab is bare and stoichiometric. A learned potential (PET-OMat) chose its cut and starting positions, from which r²SCAN relaxed it, with its middle held. A reconstruction may have been missed, and no other thickness was tried.", "The values leave out spin–orbit coupling."], "caution": "Some of these results are doubtful; see the notes after them.", "values": {"mean_surface_energy_J_per_m2": 0.86, "work_function_eV": [2.65, 4.57], "mean_tensile_surface_stress_averaged_over_directions_N_per_m": 2.0, "outer_atoms_move_out_from_slab_middle_A": [{"Ba": 0.23, "Ga": 0.04}, {"Ir": -0.13, "Zn": 0.41, "Ga": 0.41}]}, "structure": {"cell": {"a": 4.811, "c": 4.924}, "sites": [["Ba", "1a", 0, 0, 0], ["Ir", "1d", 0.5, 0.5, 0.5], ["Zn", "1c", 0.5, 0.5, 0], ["Ga", "2e", 0, 0.5, 0.5]], "relaxed_in": "r²SCAN", "starting_structure": "a calculated one from the Open Quantum Materials Database", "slab": {"atoms": 15, "thickness_A": 14.4, "surface_cell": {"a": 4.81, "b": 4.92, "gamma": 90.0}}}, "ground_state": {"method": "r²SCAN", "program": "dft", "energy_above_hull_meV_per_atom": 0, "magnetic_order": "none"}, "notes_on_the_results": {"notes": ["The slab loses the crystal's weak moments, of up to 0.03 μB, so its energy is counted from the crystal without them. A run can lose moments even where they would lower its energy, so a slab with moments may be lower.", "Another cut of this face gives 0.9 J/m²."]}, "run_times": {"this_property": ["The learned potential PET-OMat, first guess at the structure, which DFT may not use (5 atoms): 10 s on 4 vCPUs (Intel Xeon).", "The learned potential PET-OMat, screening and relaxations of candidate slabs, 3 runs (at most 96 atoms): from 48 s (1 face) to 5.1 min (12 faces) on 16 vCPUs (AMD EPYC), summing to 7.3 min.", "r²SCAN relaxation in a fixed cell, 6 runs (spin-polarised, cell with vacuum): from 75 s (15 atoms, 64 k-points, 5 steps) to 4.2 min (15 atoms, 48 k-points, 6 steps) on 16 vCPUs, summing to 14 min.", "r²SCAN single point, 13 runs: from 19 s (15 atoms, 132 k-points, cell with vacuum) to 4.7 min (30 atoms, 72 k-points, spin-polarised, cell with vacuum) on 16 vCPUs, summing to 15 min.", "r²SCAN single point, 3 runs: from 24 s (5 atoms, 2,016 k-points) to 63 s (15 atoms, 144 k-points, cell with vacuum) on 4 vCPUs (Intel Xeon), summing to 2.2 min.", "Together these used 9.7 vCPU-hours.", "These runs were for 6 cuts of its faces together."]}}